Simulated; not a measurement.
{"material": "Pm-3m NdZn(111) on I4/mmm Pa(101)", "family": "joints between two conductors", "design": {"substrate": "Pa", "film": "NdZn", "fit": 1}, "method": "One abrupt interface between two stoichiometric slabs in vacuum, at 0 K, with the film strained to the substrate. Indices are on the axes of each space group's standard setting. Each crystal was relaxed beforehand in r²SCAN+rVV10 in VASP. The learned potential PET-MAD ranked its faces and endings, and with D3 chose the arrangement, and but for magnetic metals and some other magnets set the film's thinning and inner displacements and each slab's far face, which DFT holds as they are. r²SCAN+rVV10 in our DFT code (PAW, 480 eV, dipole correction) relaxed up to 6 Å on each side of the interface, and the same atoms of each slab alone, for up to three pairs of endings. The values are those of the pair with the highest work of separation less the cost of its two cuts, which is the potential's less what the bare slabs gain in DFT.", "check_against_measurements": {"summary": "The works were compared with published values for 30 pairs. The 6 pairs of solid elements, whose values rest on estimated surface energies, were 0.27 J/m² off (root mean square), but the 24 of a metal on a carbide, nitride or boride, mostly measured as liquid drops and then raised by 28% (the median by which the solid metals' calculated surface energies exceed their liquids' measured surface tensions), were 1.3 J/m² too high on average, and their differences hardly beat predicting none (1.15 against 1.26 J/m²). The work functions of 41 faces, nearly all of elements, were 0.31 eV off, and 0.11 eV too low on average. Works between other compounds, and the distance, are unchecked. About a fifth of the library was added after this comparison: most of its magnets, ordered alloys and semimetals, every crystal of over 24 atoms, and those with Pr, Nd or a noble gas.", "properties": {"work of separation": {"bar": "missed, with an error in a change of 1.18 J/m², against a bar of 0.45 and 1.44 for predicting no change", "least_change_taken_as_resolved": "1.45 J/m²"}, "contact potential": {"bar": "missed, with an error in a change of 0.41 eV, against a bar of 0.30 and 0.82 for predicting no change", "least_change_taken_as_resolved": "0.45 eV"}}}, "warnings": ["The 4f electrons of Nd are held in the core, as for a trivalent atom, by pslibrary's PAW files with an added f projector that was set by agreement with VASP.", "Nothing tests how far the two crystals would react in time, or whether this interface could be grown. Other faces, endings or oxygen contents can give very different values."], "caution": "Some of these results are doubtful; see the notes after them.", "substrate": {"formula": "Pa", "space_group": "I4/mmm", "lattice_lengths_A": [3.911, 3.911, 3.18], "face": "(101)", "cells_in_the_ending": 1, "outer_planes_before_relaxing": "Pa, Pa at 2.5 Å", "bare_work_function_eV": 3.54}, "film": {"formula": "NdZn", "space_group": "Pm-3m", "lattice_lengths_A": [3.652, 3.652, 3.652], "face": "(111)", "cells_in_the_ending": 1, "outer_planes_before_relaxing": "Zn, Nd at 1.1 Å, Zn at 2.1 Å", "on_the_relaxed_bare_face": "each element's outermost atom lies at a depth of 0.0 Å for Zn and 0.7 Å for Nd", "note": "The lattice lengths are the unstrained crystal's, and the bare levels the strained film's.", "bare_work_function_eV": 3.68}, "fit": "3 cells of NdZn(111) on 7 of Pa(101), with [10-1] along [10-1], in 69.0 Å² and 71 atoms; the film is strained by +2.0% and −2.4% in the plane and +0.3% along its normal", "values": {"work_of_separation_J_per_m2": 2.39, "shortest_distance_across_A": 2.81, "contact_potential_eV": 0.14}, "standard_errors": {}, "definitions": {"work_of_separation_J_per_m2": "The energy to part the interface into two relaxed slabs, with the film still strained.", "shortest_distance_across_A": "The shortest distance between an atom of the substrate and one of the film.", "contact_potential_eV": "The film's work function less the substrate's, on the bare faces that join."}, "search": ["the learned potential PET-MAD, with D3's dispersion, relaxed 32 placings of 2 pairs of endings, and has a work of separation of 2.61 J/m² for this one", "NdZn ends, before relaxing and in one cell of its face, in Zn, Nd at 1.1 Å, Zn at 2.1 Å", "the potential has no spin, and was given La in place of Nd"], "other_endings": ["in the same DFT with NdZn ending in Nd, Zn at 1.1 Å, Nd at 2.1 Å, which ranks 0.37 J/m² behind: contact potential −1.06 eV and work of separation 2.05 J/m², with a bare work function of 2.48 eV for NdZn and Nd–Pa nearest across (its joined cell's furthest atom, of Zn, moved 0.88 Å; less sure, for an unsettled relaxation)"], "bonding": "shortest distance across 2.81 Å (Zn–Pa, the film's atom first); contacts within 1.17 times their covalent radii and 0.7 Å of both atoms' shortest: Zn–Pa 20.3 per nm² at 2.81–3.49 Å, Nd–Pa 7.2 per nm² at 3.30–3.68 Å", "structure": {"cell_A": [[3.983, 3.09, 0.0], [-10.382, 9.27, 0.0], [0.0, 0.0, 38.4]], "symbols": "Pa Pa Pa Pa Pa Pa Pa Pa Pa Pa Pa Pa Pa Pa Pa Pa Pa Pa Pa Pa Pa Pa Pa Pa Pa Pa Pa Pa Pa Pa Pa Pa Pa Pa Pa Nd Zn Nd Zn Nd Zn Nd Zn Nd Zn Nd Zn Nd Zn Nd Zn Nd Zn Nd Zn Nd Zn Nd Zn Nd Zn Nd Zn Nd Zn Nd Zn Nd Zn Nd Zn", "substrate_atoms": 35, "positions_from_the_learned_potential_A": [[-8.45, 8.33, 7.35], [-6.36, 9.93, 9.76], [-8.0, 8.64, 12.26], [-5.36, 10.08, 14.75], [-7.85, 9.04, 17.74], [-2.07, 8.33, 7.35], [-3.96, 6.84, 9.76], [-5.61, 5.55, 12.26], [-3.2, 7.01, 14.73], [-5.55, 5.88, 16.98], [-5.26, 8.33, 7.35], [-7.15, 6.84, 9.76], [-4.81, 8.64, 12.26], [-6.45, 7.26, 14.82], [-4.32, 8.42, 17.72], [0.33, 5.24, 7.35], [-1.56, 3.75, 9.76], [0.77, 5.55, 12.26], [-0.88, 3.88, 14.63], [-2.64, 3.11, 17.91], [-2.86, 5.24, 7.35], [-0.77, 6.84, 9.76], [-2.42, 5.55, 12.26], [-3.98, 4.15, 14.89], [-1.65, 5.64, 17.25], [2.73, 2.15, 7.35], [0.84, 0.66, 9.76], [-7.21, 11.73, 12.26], [-8.83, 10.22, 14.6], [-6.65, 11.53, 16.82], [-0.46, 2.15, 7.35], [1.63, 3.75, 9.76], [-0.02, 2.46, 12.26], [2.03, 4.26, 15.1], [0.51, 2.37, 17.22], [-3.41, 8.05, 31.05], [-1.56, 5.66, 30.07], [-4.51, 5.36, 28.96], [-3.46, 8.13, 27.95], [-1.61, 5.74, 26.78], [-4.54, 5.41, 25.68], [-3.49, 8.16, 24.63], [-1.61, 5.68, 23.64], [-4.55, 5.29, 22.61], [-3.94, 8.24, 21.58], [-1.73, 6.28, 20.52], [-4.12, 5.34, 19.31], [-2.6, 2.9, 31.05], [3.23, 3.6, 30.07], [0.28, 3.3, 28.96], [-2.66, 2.98, 27.95], [3.18, 3.68, 26.78], [0.24, 3.35, 25.68], [-2.68, 3.01, 24.63], [3.12, 3.81, 23.61], [0.35, 3.32, 22.4], [-2.58, 3.17, 21.04], [3.07, 3.72, 19.88], [-0.17, 3.94, 19.51], [-8.2, 10.11, 31.05], [-6.35, 7.72, 30.07], [-5.32, 10.51, 28.96], [-8.25, 10.19, 27.95], [-6.4, 7.8, 26.78], [-5.35, 10.56, 25.68], [-8.27, 10.22, 24.63], [-6.39, 7.85, 23.37], [-5.54, 10.77, 22.49], [-8.2, 10.09, 20.8], [-6.47, 7.35, 20.16], [-5.67, 10.37, 19.51]], "relaxed_positions_A": [[-8.45, 8.33, 7.35], [-6.36, 9.93, 9.76], [-8.0, 8.64, 12.26], [-5.56, 10.46, 14.68], [-7.5, 9.43, 17.45], [-2.07, 8.33, 7.35], [-3.96, 6.84, 9.76], [-5.61, 5.55, 12.26], [-3.17, 7.43, 14.73], [-5.22, 6.36, 16.97], [-5.26, 8.33, 7.35], [-7.15, 6.84, 9.76], [-4.81, 8.64, 12.26], [-6.42, 7.5, 14.71], [-3.97, 9.04, 17.38], [0.33, 5.24, 7.35], [-1.56, 3.75, 9.76], [0.77, 5.55, 12.26], [-0.77, 4.35, 14.74], [-2.37, 3.17, 17.36], [-2.86, 5.24, 7.35], [-0.77, 6.84, 9.76], [-2.42, 5.55, 12.26], [-3.96, 4.34, 14.78], [-1.71, 6.15, 17.06], [2.73, 2.15, 7.35], [0.84, 0.66, 9.76], [-7.21, 11.73, 12.26], [-8.79, 10.54, 14.71], [-6.42, 12.04, 16.9], [-0.46, 2.15, 7.35], [1.63, 3.75, 9.76], [-0.02, 2.46, 12.26], [2.38, 4.39, 14.72], [0.88, 2.87, 17.08], [-3.29, 8.53, 30.73], [-1.44, 6.14, 29.74], [-4.39, 5.84, 28.63], [-3.34, 8.61, 27.62], [-1.49, 6.22, 26.45], [-4.42, 5.9, 25.36], [-3.36, 8.64, 24.3], [-1.5, 6.2, 23.38], [-4.4, 5.81, 22.37], [-3.75, 8.83, 21.37], [-1.85, 6.66, 20.33], [-3.85, 5.13, 19.1], [-2.48, 3.38, 30.73], [3.35, 4.08, 29.74], [0.4, 3.78, 28.63], [-2.54, 3.46, 27.62], [3.3, 4.16, 26.45], [0.36, 3.84, 25.36], [-2.56, 3.49, 24.3], [3.22, 4.26, 23.34], [0.38, 3.82, 22.16], [-2.61, 3.54, 20.82], [3.25, 4.24, 19.85], [-0.08, 4.49, 19.27], [-8.08, 10.59, 30.73], [-6.23, 8.2, 29.74], [-5.2, 10.99, 28.63], [-8.13, 10.67, 27.62], [-6.27, 8.28, 26.45], [-5.23, 11.05, 25.36], [-8.15, 10.7, 24.3], [-6.27, 8.34, 23.17], [-5.37, 11.25, 22.27], [-7.96, 10.51, 20.48], [-6.2, 7.86, 20.04], [-5.33, 10.77, 19.38]], "largest_force_eV_per_A": 0.233}, "notes_on_the_results": {"warnings": ["Relaxation hadn't settled in the joined cell (0.23 eV/Å)."]}, "run_times": ["structure search with the learned potential PET-MAD and D3 (71 atoms): 161 s on 16 vCPUs (AMD EPYC).", "r²SCAN+rVV10 relaxation of a slab in our DFT code, 7 runs (35 to 71 atoms): 1,214 to 4,369 s each on 16 vCPUs (AMD EPYC, Intel Xeon).", "r²SCAN+rVV10 single point of a slab in our DFT code, 3 runs (35 to 71 atoms): 337 to 1,112 s each on 16 vCPUs (AMD EPYC).", "r²SCAN+rVV10 relaxation of a slab in our DFT code, 2 runs (36 atoms): 86 to 121 s each on 16 vCPUs (AMD EPYC).", "r²SCAN+rVV10 single point of a slab in our DFT code, 2 runs (36 atoms): 41 to 47 s each on 16 vCPUs (AMD EPYC)."]}